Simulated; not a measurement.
{"formula": "Pd5Zn2P", "space_group": "Pbam", "property": "orbital make-up of the electronic states", "method": {"name": "r²SCAN, with Löwdin's projections of the states", "program": "our DFT code", "known_error": "In our tests on 61 crystals, our DFT code and VASP agreed within 0.05 eV on a centre and 1 point on a share nine times in ten, but another choice of orbitals often changes a share by 10 to 60% of itself, and typically moves a centre by 0.1 eV, or by 0.3 for an early metal's d and 0.7 for a metal's p."}, "notes": ["Our DFT code projects the states on free atoms' orbitals, made orthogonal by Löwdin's method, and our own script averages over energy, so counts and shares are approximate.", "A shell's centre is the mean energy of the middle 80% of its filled states, over all its element's atoms, and its marks are the means around their 10% and 90% points. Its count includes its share of the bonds, so a formally empty shell has one too.", "In our tests against measurement (in arXiv:1505.05245 and arXiv:2007.11150), r²SCAN put the d states of Zn and Cd 1.6 to 3.2 eV too high.", "Energies are from the Fermi level, and states are counted down to −12 eV, or −17 for Zn 3d and P 3p. A shell may have gaps between its marks, so its centre is a mean and needn't be a level. Weight in a distant band can pull a mark far out, and the centre too.", "Densities of states are of both spins, and are converged to about 5%, except beside narrow peaks and in dips. Those at the Fermi level are averaged over about 0.1 eV, so beside a steep edge they take in its tail.", "The rest of the states lies in shells that aren't named, such as most elements' outer s, or in no orbital, as between the atoms. Most metals' empty p shells aren't projected on, so their neighbours' counts and shares take in part of that weight."], "values": {"filled_shells": {"Pd 4d": {"electrons_per_atom": 9.4, "centre_eV": -3.4, "lower_mark_eV": -5.7, "upper_mark_eV": -1.7}, "Zn 3d": {"electrons_per_atom": 10.0, "centre_eV": -7.47, "lower_mark_eV": -7.7, "upper_mark_eV": -6.6}, "P 3p": {"electrons_per_atom": 3.5, "centre_eV": -5.29, "lower_mark_eV": -7.4, "upper_mark_eV": -1.0}}, "states_at_the_fermi_level_per_eV_per_atom": 0.32, "mean_states_per_eV_per_atom_in_ranges_from_the_fermi_level": {"−1.5 to 0 eV": 0.38, "−0.3 to 0 eV": 0.29, "0 to 0.3 eV": 0.34, "0 to 1.5 eV": 0.33}, "shares_at_the_fermi_level_percent": {"Pd 4d": 47, "P 3p": 16, "the rest": 37}, "states_at_the_fermi_level_per_eV_per_atom_of_its_element": {"Pd 4d": 0.24, "Zn 3d": 0.003, "P 3p": 0.41}}, "structure": {"cell": {"a": 5.626, "b": 10.239, "c": 3.959}, "sites": [["Pd", "2a", 0, 0, 0], ["Pd", "4g", 0.1107, 0.2792, 0], ["Pd", "4h", 0.1777, 0.5932, 0.5], ["Zn", "4h", 0.1186, 0.846, 0.5], ["P", "2c", 0, 0.5, 0]], "relaxed_in": "r²SCAN", "starting_structure": "a calculated one from the Alexandria database"}, "ground_state": {"method": "r²SCAN", "program": "our DFT code", "energy_above_hull_meV_per_atom": 25, "magnetic_order": "none"}, "notes_on_the_results": {"notes": ["Within 1.5 eV of the Fermi level the density of states, per eV and atom and averaged over about 0.1 eV, is highest (0.84) at the lower end of that range. Within 1.5 eV of the Fermi level it is lowest (0.23) at −0.30 eV."]}, "run_times": {"this_property": ["Our DFT code, r²SCAN single point with density of states (16 atoms, 252 k-points, 1,428-point k-mesh for the density of states): 97 s on 16 vCPUs (Intel Xeon)."]}}